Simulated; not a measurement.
{"formula": "BaGdAuTe3", "space_group": "Cmcm", "property": "Bader charges", "method": {"name": "r²SCAN+rVV10, with Bader's analysis of the density", "program": "our DFT code", "known_error": "In our tests on over 100 crystals, our DFT code's and VASP's mean charges of an element differed by 0.01 e in the median, and by about 0.3 e at most, in perchlorates, where our DFT code's match a calculation with all the electrons."}, "notes": ["Sites are numbered by element in the order of the structure's list, and are given only where an element's atoms differ by 0.05 e or more.", "A Bader charge is not an oxidation state: in a salt it's usually smaller, and in an alloy it also counts how the atoms share the space.", "Our own script averages the atoms' charges, and gives any maximum of the density on a bond between two like atoms of a non-metal or metalloid to those atoms.", "The values leave out spin–orbit coupling.", "The remaining notes are on the crystal's structure and ground state.", "Without spin–orbit coupling, a narrow gap in r²SCAN+rVV10 of a compound of Sb, Te, Hg or Tl can be too wide as well as too narrow.", "With spin–orbit coupling a gap in r²SCAN+rVV10 is usually too narrow, so it needn't be nearer the real one than the gap without.", "r²SCAN+rVV10 can choose the wrong magnetic order, or give one to a crystal that really has none."], "caution": "The crystal's structure or ground state is in some doubt; see the notes after the results.", "structure": {"cell": {"a": 4.47, "b": 14.958, "c": 11.448}, "sites": [["Ba", "4c", 0, 0.2431, 0.25], ["Gd", "4a", 0, 0, 0], ["Au", "4c", 0, 0.5352, 0.25], ["Te", "4c", 0, 0.9209, 0.25], ["Te", "8f", 0, 0.359, 0.5527]], "relaxed_in": "r²SCAN+rVV10", "starting_structure": "a calculated one from the Open Quantum Materials Database"}, "values": {"mean_charges_e": {"Ba": 1.41, "Gd": 1.76, "Au": -0.43, "Te": -0.91}, "charges_of_unlike_sites_e": {"Te1": -0.82, "Te2": -0.96}, "mean_basin_volumes_Å3": {"Ba": 28.0, "Gd": 18.5, "Au": 26.0, "Te": 39.6}}, "ground_state": {"method": "r²SCAN+rVV10", "program": "our DFT code", "energy_above_hull_meV_per_atom": 0, "magnetic_order": "antiferromagnetic", "kind_of_order_is_decided_in_this_method": false}, "notes_on_the_results": {"notes": ["The remaining notes are on the crystal's structure and ground state.", "The magnetic order is undecided, since the lowest states are too close to rank with confidence.", "The gap depends on the order: in r²SCAN+rVV10 and on the same k-points, another state, with a net moment of 7.0 μB per formula unit, has a gap that is 0.20 eV narrower."]}, "run_times": {"this_property": ["Our DFT code, r²SCAN+rVV10 single point with Bader charges (12 atoms, 120 k-points, spin-polarised): 2.7 min on 16 vCPUs (Intel Xeon)."]}}